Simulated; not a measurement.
{"film": "amorphous In–Zn oxide (In:Zn = 1:1)", "defect": "an oxygen vacancy", "method": "Plane-wave PAW DFT in VASP 6.6.1, with the potentials In_d, Ga_d_GW, Zn, O and H, at 450 eV, in a periodic amorphous cell of about 72 metal atoms, made self-consistent at the one k-point (¼, ¼, ¼). Each run begins with a rough one in PBEsol, which in a charged cell gives a BRMIX warning, as it starts from neutral atoms. Every run is a single point at a structure that r²SCAN relaxed in our DFT code, in a cell that a learned potential had quenched. A defect's structure is a minimum from a search about one site. It needn't be the lowest there, nor its charge the stable one. The cell has one defect for about 100 O, and a uniform background cancels any charge. Its O are matched to the perfect film's by the least movement, which also names any vacant site, and a distance from the defect is from the nearest of that site and its H. r²SCAN and LAK are meta-GGAs, and HSE06 is a screened hybrid. A shift is a core electron's binding energy, as XPS sees it, less its element's mean in the perfect cell. An initial-state shift has no hole, and is that of the depth of r²SCAN's 1s level, for the metals too. A shift with the hole comes from the cost in total energy of taking an electron from one atom's O 1s, In 3d, Ga 2p or Zn 2p shell and out of the cell, while the valence electrons relax, without spin, and the atoms and the other core electrons are held. That cost less the 1s level's depth is set against its mean over eight O, or two atoms of that metal, drawn at random from the perfect cell, and the difference is added to the initial-state shift. A defect's cell is aligned with the perfect one on the levels of the half of the atoms that lie furthest from the defect. The atoms described are any hydroxyl's O, the nearest metal to any H on metal and, where electrons are trapped, the nearby metal or pair of metals whose spheres gain most s electrons in r²SCAN. Beside an H, those must also match the metals that hold the electrons in our DFT code. If that leaves no O or no metal, the most changed one is added, which is that within 4 Å whose 1s level the defect moves most, up or down. In, Ga and Zn count as bonded to O within 2.65, 2.35 and 2.5 Å, and to H within 2.45, 2.2 and 2.25, and H to O within 1.3.", "film's_making": "The film is modelled by 7 cubic, periodic and stoichiometric cells of 162 atoms, with no surface and no hydrogen of their own. A learned potential cooled each from a melt, at 10 K/ps from 1,900 to 700 K, at no pressure. 5 more of this film's cells were dropped for beginning to crystallise. r²SCAN relaxed the cells to zero pressure, though a cube keeps a shear stress of about 1 GPa, and aged them: it put a vacancy (neutral, and +2) or a proton at each O, or a hydride beside each metal atom, relaxed, undid that and relaxed again, and kept any form that was over 0.04 eV lower with no O–O or metal–metal bond. A wider search can still find lower ones. A sputtered or ALD film isn't made so, and its structure may differ.", "known_errors": "An initial-state shift can have the wrong sign beside a defect: in our first 450 or so defects, r²SCAN's hole added 0.4 to 1.0 eV at a hydroxyl, and took 0.3 to 1.0 eV from a metal with trapped electrons, 0.2 ± 0.1 from a hydride's metal and 0.1 ± 0.2 from an O beside a vacancy. Beside a charged defect that was alone, with no free carriers, the shifts would be roughly 0.2 eV higher for each positive charge and lower for each negative one, which can be 100% of them, and that isn't added. The few drawn atoms leave the zero of the shifts with a hole unsure by about 0.04 eV, or 8% of a shift of 0.5 eV. In five defects' cells, a cutoff of 600 eV or four k-points moved r²SCAN's shifts by at most 0.01 eV, or 2% of their mean size. Between gases, such shifts were within about 5% of those of PySCF with all electrons, though each metal had only two or three gases. No larger cell was tried, and no second code has repeated a film.", "lab_check": "Against hydroxyls' measured O 1s shifts in eight crystalline hydroxides and oxyhydroxides, r²SCAN's were 14% (0.16 eV) off on average, mostly too small, which passes our bar of 25%. LAK's and HSE06's were 12% off. In amorphous InGaZnO₄, ZnGa₂O₄ and ZnAl₂O₄, seven separations of O 1s from a metal's line, less the same in that metal's own oxide, were 92% (0.23 eV) off in r²SCAN, which misses that bar, though the sources themselves scatter by 0.1 to 0.3 eV. The shifts of metal–metal bonds in GaSe and InSe had the right sign and were 33% too small, but are too few for a test. No shift at a vacancy or a hydride was checked.", "series": "XPS shifts: oxygen vacancies in amorphous In–Zn oxide (In:Zn = 1:1)", "cell": {"name": "cell 2, site 75", "atoms_with_no_defect": "In36 Zn36 O90", "side_Å": 12.77, "film's_density_g/cm³": 6.32}, "charge": "0", "metals_about_the_vacant_site_in_the_perfect_film": "In3Zn", "atoms_within_4_Å_of_the_defect_or_described_below,_by_their_numbers_in_this_cell,_xyz_in_Å": "the vacant site: 0.00 0.00 0.00; Zn 64: -0.32 1.13 -1.31; In 20: -1.92 0.03 0.62; In 14: 1.19 -2.16 -0.44; O 77: 1.62 1.68 -1.28; In 7: 2.37 1.14 0.56; O 155: 2.56 -0.95 0.68; Zn 58: 1.04 -0.96 2.44; O 104: 0.36 -2.54 1.43; O 158: 1.59 -1.15 -2.29; O 156: -0.85 1.99 2.12; O 90: -0.75 -2.73 -1.38; O 159: 1.77 0.92 2.54; O 91: -1.17 2.89 -1.15; Zn 45: -0.84 3.14 0.71; O 109: -0.81 -0.83 3.19; Zn 55: -0.12 -1.57 -3.05; O 86: -0.08 1.18 -3.25; O 112: -3.28 0.44 -1.14; O 82: -2.86 -1.89 1.16; Zn 41: 1.96 0.81 -3.08", "about_this_form": ["In r²SCAN this form's highest filled level lies 0.3 to 0.7 eV under the conduction edge. ", "Zn 45 gains under 0.2 e of Bader charge in our DFT code's r²SCAN, or a tenth of the two trapped electrons, so it isn't counted as sharing them."], "atoms": [{"line": "O 1s of atom 77", "is": "the most changed O within 4 Å", "neighbours_(and_how_many_O_each_metal_has)": "Zn at 2.02 Å (3 O), Zn at 2.03 Å (5 O), In at 2.06 Å (5 O), In at 2.15 Å (5 O)", "from_the_defect_Å": 2.67, "in_the_perfect_film": "Zn at 1.98 Å (5 O), Zn at 2.05 Å (4 O), In at 2.08 Å (6 O), In at 2.11 Å (5 O)", "moved_from_there_Å": 0.27, "initial-state_shift_in_r²SCAN_eV": 0.17, "of_which_the_change_from_the_perfect_film_eV": 0.38, "shift_with_the_hole_eV": {"r²SCAN": 0.23, "LAK": 0.2, "HSE06": 0.21}}, {"line": "In 3d of atom 20", "is": "a metal with a share of the trapped electrons", "neighbours": "O at 2.16, 2.21 and 2.26 Å; nearest metal Zn at 2.74 Å", "from_the_defect_Å": 2.02, "in_the_perfect_film": "O at 2.13, 2.15, 2.21, 2.31, 2.34 and 2.36 Å; nearest metal Zn at 3.16 Å", "moved_from_there_Å": 0.42, "s_electrons_gained_in_r²SCAN": 0.18, "initial-state_shift_in_r²SCAN_eV": 0.31, "of_which_the_change_from_the_perfect_film_eV": 0.2, "shift_with_the_hole_eV": {"r²SCAN": -0.35, "LAK": -0.33, "HSE06": -0.43}}, {"line": "Zn 2p of atom 45", "is": "a metal that gains s electrons but holds little of the trapped ones", "neighbours": "O at 1.82, 1.87 and 1.90 Å; nearest metal Zn at 2.89 Å", "from_the_defect_Å": 3.33, "in_the_perfect_film": "O at 1.88, 1.90, 1.93 and 2.30 Å; nearest metal In at 3.01 Å", "moved_from_there_Å": 0.43, "s_electrons_gained_in_r²SCAN": 0.05, "initial-state_shift_in_r²SCAN_eV": 0.63, "of_which_the_change_from_the_perfect_film_eV": 0.29, "shift_with_the_hole_eV": {"r²SCAN": 0.36, "LAK": 0.33, "HSE06": 0.32}}], "other_atoms_within_4_Å": {"columns": "the atom (and its neighbours), its distance from the defect in Å, its initial-state shift in r²SCAN, and the change in that from the perfect film, in eV", "rows": ["Zn 64 (3 O, was 4 O) 1.76 0.66 0.86", "In 14 (5 O, was 6 O) 2.51 0.01 0.22", "In 7 (5 O, was 6 O) 2.69 -0.15 0.07", "O 155 (In3Zn) 2.81 -0.22 0.27", "Zn 58 (5 O) 2.82 -0.36 0.02", "O 104 (In2Zn2) 2.93 -0.23 0.04", "O 158 (InZn3) 3.02 0.38 0.14", "O 156 (Zn3, was InZn3) 3.03 -0.04 -0.28", "O 90 (In3Zn) 3.15 0.14 0.02", "O 159 (In2Zn2) 3.23 0.06 0.10", "O 91 (InZn3) 3.33 -0.17 0.07", "O 109 (In2Zn, was In3Zn) 3.39 -0.49 -0.38", "Zn 55 (4 O) 3.43 0.30 -0.04", "O 86 (Zn4) 3.46 -0.24 0.04", "O 112 (In3Zn) 3.50 -0.29 -0.13", "O 82 (In4) 3.62 0.04 0.11", "Zn 41 (5 O) 3.74 0.20 0.17"]}, "initial-state_shifts_in_r²SCAN_of_the_cell's_89_O": {"mean_change_from_the_perfect_film_of_the_12_within_4_Å_eV": 0.03, "greatest_eV": {"here": 0.66, "at_the_same_sites_in_the_perfect_film": 0.64}, "number_over_+0.8_eV": {"here": 0, "at_the_same_sites_in_the_perfect_film": 0}}, "mean_seconds_for_one_hole_on_16_vCPUs,_with_the_last_two_starting_from_r²SCAN's_orbitals": {"the start in PBEsol": 216, "r²SCAN": 491, "LAK": 513, "HSE06": 2038}, "run_times": ["r²SCAN ground state, with core levels and field gradients, in VASP, 2 runs (161 to 162 atoms): 638 to 1,083 s each on 16 vCPUs (AMD EPYC).", "single points with a core hole in r²SCAN, then LAK, then HSE06, in VASP, 3 runs (161 atoms): 2,678 to 3,959 s each on 16 vCPUs (AMD EPYC, Intel Xeon).", "LAK ground state, with core levels and field gradients, in VASP (161 atoms): 597 s on 16 vCPUs (Intel Xeon).", "HSE06 ground state, with core levels and field gradients, in VASP (161 atoms): 1,951 s on 16 vCPUs (Intel Xeon)."]}